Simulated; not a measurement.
{"formula": "CePd6Bi", "space_group": "P4/mmm", "property": "orbital make-up of the electronic states", "method": {"name": "r²SCAN, with Löwdin's projections of the states", "program": "our DFT code", "known_error": "In our tests on 61 crystals, our DFT code and VASP agreed within 0.05 eV on a centre and 1 point on a share nine times in ten, but another choice of orbitals often changes a share by 10 to 60% of itself, and typically moves a centre by 0.1 eV, or by 0.3 for an early metal's d and 0.7 for a metal's p."}, "notes": ["Our DFT code projects the states on free atoms' orbitals, made orthogonal by Löwdin's method, and our own script averages over energy, so counts and shares are approximate.", "A shell's centre is the mean energy of the middle 80% of its filled states, over all its element's atoms, and its marks are the means around their 10% and 90% points. Its count includes its share of the bonds, so a formally empty shell has one too.", "Energies are from the Fermi level, and states are counted down to −12 eV, or −17 for Ce 5d, Bi 6s and Bi 6p. A shell may have gaps between its marks, so its centre is a mean and needn't be a level. Weight in a distant band can pull a mark far out, and the centre too.", "Densities of states are of both spins, and are converged to about 5%, except beside narrow peaks and in dips. Those at the Fermi level are averaged over about 0.1 eV, so beside a steep edge they take in its tail.", "The rest of the states lies in shells that aren't named, such as most elements' outer s, or in no orbital, as between the atoms. Most metals' empty p shells aren't projected on, so their neighbours' counts and shares take in part of that weight.", "The d shell of Ce is wide enough to take in part of the neighbours' states, so its weight in the filled states and at the Fermi level can be too high.", "These states are calculated without spin–orbit coupling, which would split Bi 6p and Ce 4f.", "The remaining notes are on the crystal's structure and ground state.", "r²SCAN leaves the 4f electron of trivalent Ce at the Fermi level, which can make an insulator a metal. A partly filled 4f shell has several states in r²SCAN, and a calculation can end in one that is up to 0.1 eV per atom above the lowest."], "caution": "The crystal's structure or ground state is in some doubt; see the notes after the results.", "values": {"filled_shells": {"Ce 5d": {"electrons_per_atom": 2.4, "centre_eV": -3.52, "lower_mark_eV": -5.2, "upper_mark_eV": -1.3}, "Ce 4f": {"electrons_per_atom": 1.0, "centre_eV": -1.8, "lower_mark_eV": -4.0, "upper_mark_eV": -0.1}, "Pd 4d": {"electrons_per_atom": 9.3, "centre_eV": -3.13, "lower_mark_eV": -4.8, "upper_mark_eV": -1.6}, "Bi 6s": {"electrons_per_atom": 1.7, "centre_eV": -11.42, "lower_mark_eV": -12.6, "upper_mark_eV": -3.1}, "Bi 6p": {"electrons_per_atom": 3.1, "centre_eV": -4.36, "lower_mark_eV": -6.1, "upper_mark_eV": -0.5}}, "states_at_the_fermi_level_per_eV_per_atom": 0.48, "mean_states_per_eV_per_atom_in_ranges_from_the_fermi_level": {"−1.5 to 0 eV": 0.59, "−0.3 to 0 eV": 0.32, "0 to 0.3 eV": 2.14, "0 to 1.5 eV": 1.5}, "shares_at_the_fermi_level_percent": {"Ce 4f": 38, "Pd 4d": 26, "Bi 6p": 23, "Ce 5d": 5, "Bi 6s": 1, "the rest": 8}, "states_at_the_fermi_level_per_eV_per_atom_of_its_element": {"Ce 5d": 0.2, "Ce 4f": 1.46, "Pd 4d": 0.17, "Bi 6s": 0.03, "Bi 6p": 0.87}}, "structure": {"cell": {"a": 4.128, "c": 8.184}, "sites": [["Ce", "1a", 0, 0, 0], ["Pd", "1c", 0.5, 0.5, 0], ["Pd", "1d", 0.5, 0.5, 0.5], ["Pd", "4i", 0, 0.5, 0.2458], ["Bi", "1b", 0, 0, 0.5]], "relaxed_in": "r²SCAN", "starting_structure": "a calculated one from the Alexandria database"}, "ground_state": {"method": "r²SCAN", "program": "our DFT code", "energy_above_hull_meV_per_atom": 21, "magnetic_order": "none"}, "notes_on_the_results": {"notes": ["Within 1.5 eV of the Fermi level the density of states, per eV and atom and averaged over about 0.1 eV, is highest (5.89) at +0.35 eV. It stays above half of that from +0.23 to +0.47 eV. Within 1.5 eV of the Fermi level it is lowest (0.28) at −0.25 eV.", "The remaining notes are on the crystal's structure and ground state.", "The crystal lies 21 meV per atom above another structure of this formula, one from our own calculations in space group I4/mmm.", "Spin–orbit coupling takes the ground state's density of states at the Fermi level from 0.48 to 0.61 per eV per atom."]}, "run_times": {"this_property": ["Our DFT code, r²SCAN single point with density of states (8 atoms, 405 k-points, 2,048-point k-mesh for the density of states): 30 s on 16 vCPUs (Intel Xeon)."]}}